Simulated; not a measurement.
{"formula": "Co4RhPt3", "space_group": "C2/m", "property": "orbital make-up of the electronic states", "method": {"name": "r²SCAN, with Löwdin's projections of the states", "program": "our DFT code", "known_error": "In our tests on 61 crystals, our DFT code and VASP agreed within 0.05 eV on a centre and 1 point on a share nine times in ten, but another choice of orbitals often changes a share by 10 to 60% of itself, and typically moves a centre by 0.1 eV, or by 0.3 for an early metal's d and 0.7 for a metal's p."}, "notes": ["Our DFT code projects the states on free atoms' orbitals, made orthogonal by Löwdin's method, and our own script averages over energy, so counts and shares are approximate.", "A shell's centre is the mean energy of the middle 80% of its filled states, over all its element's atoms, and its marks are the means around their 10% and 90% points. Its count includes its share of the bonds, so a formally empty shell has one too.", "Energies are from the Fermi level, and states are counted down to −12 eV. A shell may have gaps between its marks, so its centre is a mean and needn't be a level. Weight in a distant band can pull a mark far out, and the centre too.", "Densities of states are of both spins, and are converged to about 5%, except beside narrow peaks and in dips. Those at the Fermi level are averaged over about 0.1 eV, so beside a steep edge they take in its tail.", "The rest of the states lies in shells that aren't named, such as most elements' outer s, or in no orbital, as between the atoms. Most metals' empty p shells aren't projected on, so their neighbours' counts and shares take in part of that weight.", "These states are calculated without spin–orbit coupling, which would split Pt 5d.", "The remaining notes are on the crystal's structure and ground state.", "r²SCAN puts the magnetic metals Cr, Fe and Co too low in energy beside many of their compounds, so one that has been made can seem unstable, most of all where that element is among its competing phases.", "r²SCAN can give a metal moments that are too large, or that the real one lacks, and can choose the wrong order."], "structure": {"cell": {"a": 17.596, "b": 2.685, "c": 4.607, "beta": 104.69}, "sites": [["Co", "4i", 0.2471, 0, 0.2813], ["Co", "4i", 0.369, 0, 0.7056], ["Rh", "2a", 0, 0, 0], ["Pt", "2d", 0, 0.5, 0.5], ["Pt", "4i", 0.1342, 0, 0.7983]], "relaxed_in": "r²SCAN", "starting_structure": "a calculated one from the Alexandria database"}, "values": {"filled_shells": {"Co 3d": {"electrons_per_atom": 7.7, "centre_eV": -2.86, "lower_mark_eV": -5.1, "upper_mark_eV": -0.8}, "Rh 4d": {"electrons_per_atom": 8.3, "centre_eV": -2.69, "lower_mark_eV": -5.7, "upper_mark_eV": -0.6}, "Pt 5d": {"electrons_per_atom": 9.0, "centre_eV": -3.92, "lower_mark_eV": -6.3, "upper_mark_eV": -1.2}}, "states_at_the_fermi_level_per_eV_per_atom": 0.68, "mean_states_per_eV_per_atom_in_ranges_from_the_fermi_level": {"−1.5 to 0 eV": 1.16, "−0.3 to 0 eV": 0.74, "0 to 0.3 eV": 0.74, "0 to 1.5 eV": 0.98}, "shares_at_the_fermi_level_percent": {"Co 3d": 48, "Pt 5d": 24, "Rh 4d": 15, "the rest": 12}, "states_at_the_fermi_level_per_eV_per_atom_of_its_element": {"Co 3d": 0.66, "Rh 4d": 0.84, "Pt 5d": 0.44}}, "ground_state": {"method": "r²SCAN", "program": "our DFT code", "energy_above_hull_meV_per_atom": 63, "magnetic_order": "ferromagnetic"}, "notes_on_the_results": {"notes": ["Within 1.5 eV of the Fermi level the density of states, per eV and atom and averaged over about 0.1 eV, is highest (1.57) at the lower end of that range. Within 1.5 eV of the Fermi level it is lowest (0.41) at the upper end of that range."]}, "run_times": {"this_property": ["Our DFT code, r²SCAN single point with density of states (8 atoms, 1,352 k-points, 9,375-point k-mesh for the density of states, spin-polarised): 7.3 min on 16 vCPUs (Intel Xeon)."]}}